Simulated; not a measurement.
{"defect": "Ga in place of Si", "place": "2.6 Å into the amorphous Si₃N₄ from interface 1, the Ga face, (0001), of GaN under Si₃N₄", "stack": "Si₃N₄ on the polar faces of GaN", "series": ["Ga on the Si site of amorphous Si₃N₄ in a stack of Si₃N₄ on the polar faces of GaN, by its depth at interface 1, the Ga face, (0001), of GaN under Si₃N₄"], "model": "The clean cell has 292 atoms and is 11.5 × 11.5 Å in the plane. It repeats 12 Å of GaN and 11 Å of amorphous Si₃N₄, with no vacuum. In the plane the GaN has r²SCAN's lattice constant (a = 3.184 Å). The film is one small network of about 3.0 g/cm³, which stands in for the glass. 10% of its atoms are H, which its band edges and permittivity leave out. Interface 1 has 13 Ga–N bonds to the film. Interface 2 has seven N–Si bonds to the film, with three threefold N atoms left unbonded to it. Both faces' bonding was chosen by counting electrons, to fill every bond and to offset the crystal's polarisation. In r²SCAN the highest filled level, which lies mostly on N in the film, is 0.4 eV over the channel's valence edge. The cell has one twofold N atom, five fourfold N atoms and one fivefold Si atom. The cell is one of 48 networks that were annealed by switching bonds under a model of springs, with 21 H atoms on chosen sorts of site. The learned potential PET-MAD relaxed the lowest, and r²SCAN chose among eight for a low energy, a clean gap, a small field in the channel and a usual density. The cell was aged until 47 anneals and pushes with PET-MAD proposed nothing that r²SCAN put 0.01 eV lower. r²SCAN then relaxed its atoms and its period. A real interface has many local structures, and this is only one.", "method": "Plane-wave PAW DFT in our DFT code, with waves that fade out about a cutoff of 510 eV and end at 561, the one k-point (¼, ¼, ¼) and 0.01 eV of Gaussian smearing. The meta-GGA r²SCAN and the screened hybrid HSE06 each relaxed all the atoms, at a fixed lattice. The learned potential PET-MAD, which knows no charge, relaxed 48 starts near this site and proposed 8 forms. Rough neutral single points, and then the relaxed states' orbitals, suggested which charges could be stable with the Fermi level between about 0.2 and 4.8 eV on HSE06's scale below. No charge past ±4 was tried, nor past ±2 in a cell that differs from the clean one only by an O atom or an added H. r²SCAN relaxed the likeliest forms, and some that were built by rule, with the charge +1, 0 or −1. In each charge that it held, it also relaxed any new form among the lowest two that another learned potential found from those forms and 32 or more distortions. That search had two rounds, whose starts and forms are counted together, repeats included. The second had more and other distortions, and handed up to twice as many forms to r²SCAN. HSE06 relaxed the lowest of them and further starts, with the charge +1, 0 or −1. Each charge's lowest state was then solved again, in every functional, with a free spin and a search for lower electronic states. A charge counts only if it stays at the defect. Its periodic images are removed by this study's own solution of Komsa and Pasquarello's model, with a Gaussian charge and a fitted dipole between layers of calculated permittivity, lined up at the far atoms. As a check, HSE06 relaxed each state again in a cell of twice the area, without that search. A layer's band edges are calculated apart, in the same functional on a k-mesh, and lined up by the potential at its inner atoms. They are the bulk material's, and lack a thin layer's confinement, though a monolayer's are those of the lone sheet. A crystal's have r²SCAN's shift from spin–orbit coupling, which nothing else has, and a glass's lie in the tails of its bands. No energy has vibrations or temperature.", "known_errors": "Against 10 measured levels of dangling bonds at Si and SiC under SiO₂, HSE06 was 0.58 eV off on average (28% of the gap). That failed our check, as it did no better between like cases than predicting no change. On Si its +1/0 levels were on average 0.31 eV too low (28%), and its 0/−1 levels 0.13 eV too high (12%). On SiC those of a C adatom over a second-layer C, which may not be the measured centre, were 2.01 eV too high (62%). On the hollow site, which was tried afterwards, its +1/0 level was 0.43 eV too low (13%), and its 0/−1 level 0.92 eV too high (28%). Against 46 measured levels of main-group defects in bulk crystals, placed in the middle of such stacks' channels, HSE06 gave a value for 43, and was 0.13 eV off on average (7% of the gap). That missed our marks, but beat predicting no change between like cases. Against 24 measured levels of transition metals placed likewise, HSE06 was 0.18 eV off on average (13% of the gap). That passed our check. Against 9 measured levels in insulators, which are less surely assigned, HSE06 gave a value for 7, and was 0.54 eV off on average (8% of the insulator's calculated gap), mostly too low. That missed our marks, but beat predicting no change between like cases. Against 36 measured valence offsets at insulators, HSE06 was 0.73 eV off on average (36% of their size), mostly too low. That missed our marks, but beat predicting no change between like cases. HSE06's isotropic hyperfine couplings were a median of 22% from 9 measured ones. That missed our marks, but beat predicting no change between like cases. This stack's HSE06 barrier for holes from amorphous Si₃N₄ into GaN, at its (0001) face, is 0.10 eV (23%) over the median of 4 laboratories' measurements, which span 1.6 eV. This stack's HSE06 barrier for holes from GaN into amorphous Si₃N₄, at its (000-1) face, is 0.51 eV (11% of the latter layer's calculated gap) under the median of 2 laboratories' measurements. At the nitride's K centre (a dangling bond on Si with three N behind it), HSE06 had the neutral's spin on that Si, as measured, at 6 of 6 sites, and the measured negative U at 2 of 6 sites (with no value at 1). The mean of its two levels was 1.22 eV too low (27% of the gap). This is no independent check. A 4×4 k-mesh moved r²SCAN's formation energies of seven defects by up to 0.03 eV (about 1%) in a stack on Si that is 12 Å wide, and a Si vacancy's by 0.18 eV (about 5%) in one of 11 Å. The search for forms had one round unless the method says two, and it can miss a lower one, above all in a glass. After one round, a harder search put some charge over 0.1 eV lower in r²SCAN in 18 of 70 random defects, by 0.55 eV on average (19% of those formation energies) and up to 1.3. After two, a third round did so in 8 of 50 others, by 0.47 eV on average (23% of those formation energies) and up to 1.0. A state with fewer than two unpaired electrons had our DFT code's light search for lower electronic states, and its standard one lowered none of 180 such states. In 139 defects, VASP's r²SCAN levels on the same structures differed by 0.02 eV on average (0.8% of the first layer's HSE06 gap).", "notes": ["In charge 0 the atoms ended in different forms in HSE06 and r²SCAN, so part of their difference is one of structure.", "In HSE06's charge 0 and −1 one of the stack's own H atoms has left its bond (N155–H156), which makes another defect. Its energy and levels include that reaction.", "The defect may have further levels in its own layer's wider gap, since a charge whose orbital lies in the bands of GaN can't be kept on it here.", "A level within about 1 eV of an edge of amorphous Si₃N₄ may be that of a carrier which the glass traps by itself, beside the defect.", "In HSE06 the valence band of amorphous Si₃N₄ reaches into the gap of GaN, to 0.46 eV, so a level or a Fermi level under that lies in that band."], "conventions": "Edges, levels and orbitals count from each functional's own valence edge of GaN, where that layer comes nearest to the defect. A formation energy has the Fermi level there, and exchanges atoms with α-Ga and Si. A solid element has its r²SCAN structure, a dense k-mesh, and no spin unless it's Cr, Mn, Fe, Co or Ni. A hybrid's energy for a metal is a doubtful zero, as the program often warned there of an unstable state, and its search lowered Co and Ni by 0.1 to 0.3 eV an atom. Atoms keep their numbers in the clean stack. The near atoms' places count from the defect's centre, with z across the layers. Each is at its periodic image nearest that, so a bond may cross the cell's edge. An IAO charge is an atom's charge in our DFT code's intrinsic atomic orbitals. A distortion includes any shift of whole layers against each other, which so small a cell can exaggerate.", "the_site_in_the_clean_stack_in_HSE06": {"atoms": [{"atom": "Si229", "bonds_angstrom": ["N 1.654", "N 1.706", "N 1.754", "N 1.779"], "bond_angles_degrees": [90.0, 92.3, 98.8, 118.8, 122.6, 126.4], "iao_charge": 1.46}]}, "band_edges_eV": {"HSE06": {"GaN": {"valence": 0.0, "conduction": 3.21}, "amorphous Si₃N₄": {"valence": 0.46, "conduction": 4.9}}, "HISS": {"GaN": {"valence": 0.0, "conduction": 4.06}, "amorphous Si₃N₄": {"valence": 0.37, "conduction": 5.64}}, "TASK": {"GaN": {"valence": 0.0, "conduction": 3.11}, "amorphous Si₃N₄": {"valence": 0.53, "conduction": 5.04}}, "r²SCAN": {"GaN": {"valence": 0.0, "conduction": 2.36}, "amorphous Si₃N₄": {"valence": 0.53, "conduction": 4.08}}, "G₀W₀ from HSE06, in the bulk crystal, on HSE06's scale, with no like correction to the defect's levels": {"known_error": "G₀W₀'s edges aren't shown to be better than the hybrids'. It has no vertex terms or vibrations, its gap of Si is 1.41 eV, or 26% over the 1.12 measured at room temperature, and a start from r²SCAN made seven crystals' gaps 6 to 15% narrower.", "GaN": {"valence": -0.8, "conduction": 3.11}}}, "lowest held charges as the Fermi level rises through the gap of GaN": {"HSE06": ["0", "−1"], "HISS": ["0", "−1"], "TASK": ["0", "−1"], "r²SCAN": ["0", "−1"]}, "charge_transition_levels": [{"charges": "0/−1", "eV": {"HSE06": 0.82, "HISS": 1.15, "TASK": 0.36, "r²SCAN": 0.35}, "against GaN": {"in the gap": ["HSE06", "HISS", "TASK", "r²SCAN"]}, "in_HSE06": {"both_charges_can_be_the_lowest": true, "mass_weighted_distortion_angstrom_root_u": 2.1, "from the edges of GaN, eV": {"over_valence": 0.82, "under_conduction": 2.39}, "from the edges of amorphous Si₃N₄, eV": {"over_valence": 0.37, "under_conduction": 4.08}, "at the fixed atoms of charge 0": {"vertical_level_eV": 1.76, "relaxation_energy_eV": 0.94}, "eV in a cell of twice the area": 0.81}}], "charge_states": [{"charge": "0", "formation_energy_eV": {"HSE06": 3.86, "HISS": 3.99, "r²SCAN": 3.7}, "in_HSE06": {"net_spin_moment_mu_B": 1, "atoms": [{"atom": "Ga293", "bonds_angstrom": {"N240": 1.753, "N291": 1.893, "N242": 1.938, "N285": 2.021}, "bond_angles_degrees": [78.8, 81.0, 83.0, 121.4, 132.8, 138.0], "iao_charge": 0.9}, {"atom": "N291", "bonds_angstrom": {"Si203": 1.769, "Si194": 1.806, "Ga293": 1.893}, "bond_angles_degrees": [93.6, 110.3, 134.0], "iao_charge": -0.77, "iao_charge_in_the_clean_stack": -1.12}, {"atom": "N155", "bonds_angstrom": {"Si215": 1.732, "Si231": 1.791, "Ga150": 2.034}, "bond_angles_degrees": [86.1, 126.0, 130.4], "iao_charge": -1.03, "iao_charge_in_the_clean_stack": -0.91}, {"atom": "H156", "bonds_angstrom": {"N242": 1.016}, "iao_charge": 0.33, "iao_charge_in_the_clean_stack": 0.32}], "new_bonds_angstrom": {"H156–N242": 1.02, "N240–Ga293": 1.75, "N242–Ga293": 1.94, "N285–Ga293": 2.02, "N291–Ga293": 1.89}, "broken_bonds_angstrom": {"N155–H156": 2.15}, "largest_move_of_a_host_atom_angstrom": {"within 5 Å": 1.04, "beyond": 0.09}, "hirshfeld_spins": {"N291": 0.58, "N285": 0.14}, "hyperfine_couplings_MHz": [{"atom": "N291", "isotope": "N-14", "isotropic": 33.3, "principal_values": [-1.3, -0.4, 101.5]}, {"atom": "Ga293", "isotope": "Ga-69", "isotropic": -65.1, "principal_values": [-70.1, -68.1, -57.1]}, {"atom": "N285", "isotope": "N-14", "isotropic": 35.4, "principal_values": [26.9, 27.1, 52.3]}, {"atom": "Si194", "isotope": "Si-29", "isotropic": 20.8, "principal_values": [18.3, 21.2, 22.9]}], "localised_orbitals": [{"eV": 1.47, "spin": "down", "filling": 0.0, "share_on_the_near_atoms": 0.81, "largest_shares": {"N291": 0.53, "N285": 0.14}}], "included_correction_for_periodic_images_eV": -0.01, "near_atoms_angstrom": {"Ga293": [0.0, 0.0, 0.0], "N240": [0.81, -0.83, -1.31], "N291": [0.13, 1.76, 0.69], "N242": [-1.78, 0.09, 0.77], "N285": [0.47, -0.38, 1.93], "Si197": [-1.16, -0.37, 2.36], "H156": [-2.65, -0.13, 0.3], "Si194": [-1.53, 1.73, 1.39], "Si218": [1.53, -2.27, -0.61], "H159": [-0.99, 2.31, -1.63], "Si203": [1.75, 2.03, 1.37], "Ga142": [0.06, -0.54, -3.13], "N269": [1.9, -2.48, 1.13], "Si205": [1.65, -1.36, 2.56], "H160": [2.28, 1.95, -1.59], "N277": [-1.47, 1.21, 3.06], "H186": [-0.91, 3.52, -0.59], "N155": [-3.84, 0.91, -1.16], "Ga150": [-3.25, 0.41, -3.04], "Si231": [-3.97, 2.51, -0.37], "Si215": [-5.39, 0.57, -0.45]}}, "change of HSE06's formation energy in a cell of twice the area, eV": 0.02, "higher_forms_without_the_electronic_search": {"HSE06": [{"eV_higher": 0.08, "net_spin_moment_mu_B": 1, "new_bonds_angstrom": {"N240–Ga293": 1.77, "N242–Ga293": 1.9, "N285–Ga293": 2.04, "N291–Ga293": 1.92}}]}}, {"charge": "−1", "formation_energy_eV": {"HSE06": 4.68, "HISS": 5.14, "r²SCAN": 4.04}, "in_HSE06": {"net_spin_moment_mu_B": 0, "atoms": [{"atom": "Ga293", "bonds_angstrom": {"N240": 1.77, "N291": 1.853, "N242": 1.974, "N285": 1.996}, "bond_angles_degrees": [81.1, 84.5, 89.7, 122.8, 130.2, 132.3], "iao_charge": 0.88}, {"atom": "N155", "bonds_angstrom": {"Si215": 1.731, "Si231": 1.795, "Ga150": 2.018}, "bond_angles_degrees": [86.2, 126.6, 130.7], "iao_charge": -1.03, "iao_charge_in_the_clean_stack": -0.91}, {"atom": "H156", "bonds_angstrom": {"N242": 1.013}, "iao_charge": 0.33, "iao_charge_in_the_clean_stack": 0.32}], "new_bonds_angstrom": {"H156–N242": 1.01, "N240–Ga293": 1.77, "N242–Ga293": 1.97, "N285–Ga293": 2.0, "N291–Ga293": 1.85}, "broken_bonds_angstrom": {"N155–H156": 2.18}, "largest_move_of_a_host_atom_angstrom": {"within 5 Å": 1.05, "beyond": 0.08}, "included_correction_for_periodic_images_eV": 0.1, "near_atoms_angstrom": {"Ga293": [0.11, 0.02, 0.08], "N240": [0.82, -0.85, -1.29], "N291": [0.13, 1.81, 0.58], "N242": [-1.75, 0.06, 0.74], "N285": [0.45, -0.5, 1.98], "Si194": [-1.43, 1.72, 1.3], "H156": [-2.61, -0.17, 0.27], "Si197": [-1.18, -0.39, 2.34], "Si218": [1.53, -2.28, -0.6], "Si203": [1.66, 2.07, 1.3], "H159": [-1.05, 2.38, -1.64], "Ga142": [0.06, -0.53, -3.08], "N269": [1.93, -2.52, 1.12], "Si205": [1.65, -1.42, 2.59], "H160": [2.29, 1.97, -1.59], "N277": [-1.47, 1.21, 3.02], "H186": [-0.87, 3.54, -0.54], "N155": [-3.84, 0.92, -1.17], "Ga150": [-3.25, 0.42, -3.03], "Si231": [-3.95, 2.52, -0.36], "Si215": [-5.38, 0.58, -0.45]}}, "change of HSE06's formation energy in a cell of twice the area, eV": 0.0, "higher_forms_without_the_electronic_search": {"r²SCAN": [{"eV_higher": 0.41, "net_spin_moment_mu_B": 0, "new_bonds_angstrom": {"N240–Ga293": 1.79, "N242–Ga293": 1.95, "N285–Ga293": 2.02, "N291–Ga293": 1.88}}, {"eV_higher": 0.91, "net_spin_moment_mu_B": 0, "new_bonds_angstrom": {"H156–N242": 1.01, "H159–Si194": 1.61, "N240–Ga293": 1.77, "N242–Ga293": 2.04, "N285–Ga293": 1.87, "N291–Ga293": 1.88}, "broken_bonds_angstrom": {"Ga136–H159": 1.98, "N155–H156": 2.42, "Si194–N277": 3.29}}]}}], "to_add_to_HSE06's_formation_energies_eV": {"with Ga from GaN that is in equilibrium with the element N": 1.12, "with Si from amorphous Si₃N₄ that is in equilibrium with the element N": -2.1}, "HSE06's levels beyond that range, without the electronic search, eV": {"+1/0": -0.31}, "charges_tried_and_not_held": {"r²SCAN": {"+1": "a hole lay in the stack's own filled states, wholly or in part"}}, "agreement_of_the_functionals": {"formation_energies_of_one_sign": "2 of 2"}, "run_times": ["r²SCAN relaxation in our DFT code, 12 runs (292 atoms): 60 to 1,686 s each on 16 vCPUs (AMD EPYC, Intel Xeon).", "search of the defect's forms with the learned potential PET-MAD, 2 runs (292 atoms): 257 to 490 s each on 16 vCPUs (AMD EPYC).", "r²SCAN single point with a search for lower states in our DFT code, 3 runs (292 atoms): 124 to 313 s each on 16 vCPUs (AMD EPYC, Intel Xeon).", "r²SCAN rough single points on the proposed forms in our DFT code (292 atoms): 128 s on 16 vCPUs (AMD EPYC).", "relaxations with a learned potential, and not DFT, 4 runs (292 atoms): 7 to 16 s each on one shared H100.", "HSE06 relaxation in our DFT code, 4 runs (292 atoms): 502 to 4,901 s each on 16 vCPUs (AMD EPYC, Intel Xeon).", "HSE06 single point with a search for lower states in our DFT code, 4 runs (292 atoms): 599 to 1,105 s each on 32 vCPUs (AMD EPYC, Intel Xeon).", "HSE06 relaxation in our DFT code, 2 runs (292 atoms): 565 to 644 s each on 32 vCPUs (AMD EPYC).", "HISS single point with a search for lower states in our DFT code, 3 runs (292 atoms): 620 to 1,007 s each on 32 vCPUs (AMD EPYC).", "TASK single point with a search for lower states in our DFT code, 3 runs (292 atoms): 135 to 907 s each on 16 vCPUs (AMD EPYC, Intel Xeon).", "HSE06 relaxation in our DFT code, 3 runs (584 atoms): 44 to 121 s each on one H100."]}